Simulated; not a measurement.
{"formula": "AgZrCl6", "space_group": "C2/m", "property": "relaxed structure and formation energy", "method": {"name": "r²SCAN+rVV10", "program": "dft", "known_error": "On layered crystals in our tests, it missed measured formation enthalpies by 0.08 eV per atom and volumes by 1.9% on average. Its competing phases and elements may have used any of our builds. Put on one zero, their energies agreed within 0.13 meV per atom in nine of ten, but about one magnetic run in fifty ended in another state."}, "notes": ["A learned potential took the relaxation's first steps, and DFT finished it. No distortion of lower symmetry was looked for, except any that an order of spins or orbitals brings, so the crystal may be unstable against one.", "The hull is built from a list of measured and predicted phases of these elements, in the same method. Most of those were relaxed by a learned potential and then loosely by DFT, which in a few left the potential's cell as it was.", "In our tests the cohesive energies of 22 transition metals missed by 0.4 eV per atom on average, and a compound carries its elements' errors in proportion.", "A label such as Cl1 counts that element's sites, in the structure's order.", "The formation energy is relative to fcc Ag, ω-Zr (lower in r²SCAN+rVV10 than its usual form) and Cl₂ molecules.", "Our list of phases has no other structure of this formula, so none was compared.", "Its gap is called direct or indirect in the zone of the magnetic cell, which is twice as large as the crystal's primitive cell and folds its bands.", "Without a U, the gap in r²SCAN+rVV10 of a compound with moments on an open d shell can be several times too narrow.", "r²SCAN+rVV10 can choose the wrong magnetic order, or give one to a crystal that really has none."], "structure": {"cell": {"a": 6.404, "b": 10.702, "c": 6.422, "beta": 112.33}, "sites": [["Ag", "2a", 0, 0, 0], ["Zr", "2d", 0, 0.5, 0.5], ["Cl", "4i", 0.2737, 0, 0.7264], ["Cl", "8j", 0.2468, 0.1632, 0.2477]], "relaxed_in": "r²SCAN+rVV10", "before_relaxation": {"source": "a calculated one from the Alexandria database", "space_group": "C2/m", "cell": {"a": 6.654, "b": 12.042, "c": 6.668, "beta": 113.86}, "sites": [["Ag", "2a", 0, 0, 0], ["Zr", "2d", 0, 0.5, 0.5], ["Cl", "4i", 0.284, 0, 0.7167], ["Cl", "8j", 0.2455, 0.1455, 0.2466]]}}, "values": {"formation_energy_eV_per_atom": -1.538, "energy_above_hull_meV_per_atom": 28, "cohesive_energy_eV_per_atom": 3.67, "band_gap_eV": 0.62, "gap_is_direct": false, "least_direct_gap_eV": 0.69, "density_g_per_cm3": 3.36, "volume_Å3_per_atom": 25.44, "magnetic_order": "antiferromagnetic", "kind_of_order_is_decided_in_this_method": true, "net_moment_μB_per_formula_unit": 0.0, "dimensions_of_bonding": 2, "is_polar": false, "nearest_neighbours_Å": {"Zr–Cl": 2.41, "Ag–Cl": 2.48}, "neighbours": {"Ag": "6 Cl (4 at 2.48 and 2 at 2.92 Å) [AgCl₆ octahedron, uneven bonds]", "Zr": "6 Cl (2 at 2.41 and 4 at 2.51 Å) [ZrCl₆ octahedron]", "Cl1": "1 Zr at 2.41 Å and 1 Ag at 2.92 Å (Zr–Cl–Ag 180°)", "Cl2": "1 Ag at 2.48 Å and 1 Zr at 2.51 Å (Ag–Cl–Zr 91°)"}, "shortest_distances_of_other_pairs_Å": {"Ag–Zr": 3.57}, "lowest_mixture_of_other_formulas": [{"formula": "ZrCl4", "space_group": "P2/c", "share_of_atoms": 0.625, "formation_energy_eV_per_atom": -2.161, "structure_is_from": "the Materials Project"}, {"formula": "Ag3Cl5", "space_group": "C2/m", "share_of_atoms": 0.333, "formation_energy_eV_per_atom": -0.621, "structure_is_by_analogy": true}, {"formula": "Cl2", "space_group": "Cmce", "share_of_atoms": 0.042, "formation_energy_eV_per_atom": -0.207, "structure_is_from": "the Materials Project"}], "energy_above_that_mixture_meV_per_atom": 28}, "notes_on_the_results": {"notes": ["Through its 6 Cl, Ag shares edges with 2 Zr, and corners with 2 Zr. Through its 6 Cl, Zr shares edges with 2 Ag, and corners with 2 Ag.", "The strongest bonds, judged by their lengths, form layers, and the shortest contact between those is Cl–Cl at 3.61 Å."]}, "run_times": {"relaxation_and_ground_state": ["The learned potential PET-MAD, first guess at the structure, which DFT may not use (8 atoms): 12 s on 4 vCPUs (Intel Xeon).", "r²SCAN+rVV10 single point, 6 runs (8 atoms): from 6 s (100 k-points, light settings) to 16 s (48 k-points, spin-polarised) on 4 vCPUs (Intel Xeon), summing to 58 s.", "r²SCAN+rVV10 single point, 14 runs (spin-polarised): from 7 s (8 atoms, 128 k-points, light settings) to 25 s (16 atoms, 90 k-points, light settings) on 16 vCPUs (Intel Xeon), summing to 2.9 min.", "r²SCAN+rVV10 relaxation, 4 runs (spin-polarised): from 10 s (8 atoms, 6×6×6 k-mesh, 2 steps) to 46 s (16 atoms, 108 k-points, 5 steps) on 16 vCPUs (Intel Xeon), summing to 93 s.", "r²SCAN+rVV10 single point with band energies, 2 runs (16 atoms, 108 k-points, spin-polarised): 57 s (bands at 63 k-points) and 60 s (bands at 120 k-points) on 16 vCPUs (Intel Xeon).", "Together these used 1.8 vCPU-hours."]}}